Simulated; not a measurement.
{"formula": "Rb3LiSe2", "space_group": "Ibam", "property": "spin–orbit splittings at the band edges", "method": {"name": "r²SCAN with spin–orbit coupling", "program": "dft", "known_error": "In our tests on 11 semiconductors with no atom heavier than tellurium, r²SCAN's split-off energies were typically 5% under the measured ones (in Carrier and Wei, arXiv:cond-mat/0403409), while its gaps are usually too narrow, and its spin splittings have had only one test against measurement (Sakano et al., arXiv:1205.3005)."}, "notes": ["The bands, and so the gap, were made self-consistent with spin–orbit coupling, with no atom moved.", "The crystal has an inversion, which with time reversal keeps every level twofold, so no band's spins are split.", "Coordinates of k are in the reciprocal axes of the conventional cell.", "The remaining notes are on the crystal's structure and ground state.", "The gap in r²SCAN+rVV10 is typically 20 to 30% too narrow, by our tests."], "values": {"r²SCAN_gap_without_the_coupling_eV": 2.27, "r²SCAN_gap_with_the_coupling_eV": 2.22, "valence_top_at": "zone-boundary point k = (0.5, 0.5, 0)", "conduction_bottom_at": "Γ", "valence_spin_splitting_meV": 0, "valence_spin_splitting_coefficient_α_eV_Å": 0, "conduction_spin_splitting_meV": 0, "conduction_spin_splitting_coefficient_α_eV_Å": 0}, "structure": {"cell": {"a": 8.078, "b": 14.447, "c": 6.883}, "sites": [["Rb", "4a", 0, 0, 0.25], ["Rb", "8j", 0.1962, 0.3272, 0], ["Li", "4b", 0.5, 0, 0.25], ["Se", "8j", 0.1946, 0.5987, 0]], "relaxed_in": "r²SCAN+rVV10", "starting_structure": "a calculated one from the Alexandria database"}, "ground_state": {"method": "r²SCAN+rVV10", "program": "dft", "energy_above_hull_meV_per_atom": 64, "magnetic_order": "none"}, "notes_on_the_results": {"notes": ["Without the coupling, neither edge is a threefold level that lies clear of the other bands, so no split-off energy is given."]}, "run_times": {"this_property": ["r²SCAN single point, 2 runs (12 atoms): 13 s (32 k-points) and 22 s (120 k-points) on 4 vCPUs (Intel Xeon).", "r²SCAN single point with band energies (12 atoms, 32 k-points, bands at 59 k-points): 10 s on 16 vCPUs (Intel Xeon).", "r²SCAN single point with band energies (12 atoms, 32 k-points, bands at 19 k-points): 17 s on 4 vCPUs (Intel Xeon).", "r²SCAN+SOC single point with band energies (12 atoms, 32 k-points, with a search for the band edges over many further k-points): 19 s on 16 vCPUs (Intel Xeon).", "Together these used 11 vCPU-minutes."]}}